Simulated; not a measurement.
{"formula": "Y4IrIn3", "space_group": "P4/mmm", "property": "Bader charges", "method": {"name": "r²SCAN, with Bader's analysis of the density", "program": "our DFT code", "known_error": "In our tests on over 100 crystals, our DFT code's and VASP's mean charges of an element differed by 0.01 e in the median, and by about 0.3 e at most, in perchlorates, where our DFT code's match a calculation with all the electrons."}, "notes": ["Sites are numbered by element in the order of the structure's list, and are given only where an element's atoms differ by 0.05 e or more.", "A Bader charge is not an oxidation state: in a salt it's usually smaller, and in an alloy it also counts how the atoms share the space.", "Our own script averages the atoms' charges, and gives any maximum of the density on a bond between two like atoms of a non-metal or metalloid to those atoms.", "Electrons between the atoms, as in an electride, count as an atom's unless the density has a maximum there.", "The values leave out spin–orbit coupling."], "caution": "The crystal's structure or ground state is in some doubt; see the notes after the results.", "structure": {"cell": {"a": 3.462, "c": 16.622}, "sites": [["Y", "2g", 0, 0, 0.1001], ["Y", "2g", 0, 0, 0.3679], ["Ir", "1c", 0.5, 0.5, 0], ["In", "1d", 0.5, 0.5, 0.5], ["In", "2h", 0.5, 0.5, 0.238]], "relaxed_in": "r²SCAN", "starting_structure": "a calculated one from the Alexandria database"}, "values": {"mean_charges_e": {"Y": 1.48, "Ir": -2.07, "In": -1.28}, "charges_of_unlike_sites_e": {"Y1": 1.6, "Y2": 1.36, "In1": -1.34, "In2": -1.25}, "mean_basin_volumes_Å3": {"Y": 17.3, "Ir": 29.2, "In": 33.7}}, "ground_state": {"method": "r²SCAN", "program": "our DFT code", "energy_above_hull_meV_per_atom": 39, "magnetic_order": "ferrimagnetic", "kind_of_order_is_decided_in_this_method": false}, "notes_on_the_results": {"notes": ["The remaining notes are on the crystal's structure and ground state.", "DFT often gives a metal weak moments that the real one lacks, so this one's may not be real."]}, "run_times": {"this_property": ["Our DFT code, r²SCAN single point with Bader charges (8 atoms, 400 k-points, spin-polarised): 89 s on 4 vCPUs (AMD EPYC)."]}}